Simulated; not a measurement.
{"formula": "IrVO5", "space_group": "C2/c", "property": "surface energy and work function", "of": {"face": "(0 0 1)", "terminations": ["half a plane of O, with Ir at 0.33 Å beneath it as cut", "half a plane of O, with O at 0.65 Å and VO at 1.24 Å beneath it as cut"]}, "method": {"name": "r²SCAN on a slab", "program": "dft", "known_error": "In our r²SCAN tests on four faces of Fe and Ni, work functions were 0.25 to 1.0 eV too low, and Fe's mean surface energy matched measurement; other magnets' are untested."}, "notes": ["The slab was started in the crystal's magnetic order, and no other was tried at the face.", "The surface stress is rough: in our test on one face of a metal, it went from 0.8 to 1.9 N/m with the mesh and the thickness.", "The cut leaves half of one plane on each side, and a face that ends in a whole plane can have very different values.", "The cut breaks 8.6 Ir–O (1.84 to 1.97 Å) and 1.7 V–O (1.70 Å) bonds per nm², for the two new faces together.", "The slab's two sides differ, so its energy and stress are their means, and any pair of numbers is in the order of the terminations.", "The slab is bare and stoichiometric. A learned potential (PET-OMat) chose its cut and starting positions, from which r²SCAN relaxed it, with its middle held. A reconstruction may have been missed, and no other thickness was tried.", "The values leave out spin–orbit coupling.", "The remaining notes are on the crystal's structure and ground state.", "Without a U, r²SCAN can turn an insulating oxide or halide with moments into a metal.", "r²SCAN can give a metal moments that are too large, or that the real one lacks, and can choose the wrong order."], "caution": "Some of these results are doubtful; see the notes after them.", "values": {"mean_surface_energy_J_per_m2": 1.06, "work_function_eV": [6.2, 8.18], "mean_tensile_surface_stress_averaged_over_directions_N_per_m": -0.5, "outer_atoms_move_out_from_slab_middle_A": [{"O": 0.87}, {"O": 0.1}]}, "structure": {"cell": {"a": 7.637, "b": 7.628, "c": 7.215, "beta": 119.27}, "sites": [["Ir", "4a", 0, 0, 0], ["V", "4e", 0, 0.3844, 0.25], ["O", "4e", 0, 0.9535, 0.25], ["O", "8f", 0.0161, 0.2506, 0.4469], ["O", "8f", 0.2065, 0.4809, 0.844]], "relaxed_in": "r²SCAN", "starting_structure": "a calculated one from the Alexandria database", "slab": {"atoms": 56, "thickness_A": 12.6, "surface_cell": {"a": 5.4, "b": 10.79, "gamma": 90.1}}}, "ground_state": {"method": "r²SCAN", "program": "dft", "energy_above_hull_meV_per_atom": 65, "magnetic_order": "antiferromagnetic"}, "notes_on_the_results": {"notes": ["Relaxing forms new V–O bonds of 1.78 Å in place of severed ones.", "It moves O atoms by up to 2.5 Å, so the values are of a face that has rearranged, and may no longer end as it was cut.", "Another cut of this face gives 1.11 J/m², as the mean of its two sides.", "Another cut of this face gives 1.08 J/m².", "The remaining notes are on the crystal's structure and ground state.", "Spin–orbit coupling takes the ground state's density of states at the Fermi level from 0.11 to 0.15 per eV per atom.", "The moments vanish in a run with spin–orbit coupling, so the magnetic order that is given may exist only without it."]}, "run_times": {"this_property": ["The learned potential PET-OMat, first guess at the structure, which DFT may not use (14 atoms): 13 s on 4 vCPUs (AMD EPYC).", "The learned potential PET-OMat, screening and relaxations of candidate slabs, 3 runs (at most 96 atoms): from 3.1 min (1 face) to 16 min (14 faces) on 16 vCPUs (AMD EPYC), summing to 23 min.", "r²SCAN relaxation in a fixed cell, 5 runs (spin-polarised, cell with vacuum): from 2.8 min (42 atoms, 35 k-points, 7 steps) to 10 min (56 atoms, 28 k-points, 14 steps) on 16 vCPUs (AMD EPYC), summing to 25 min.", "r²SCAN single point, 10 runs (spin-polarised): from 69 s (14 atoms, 1,144 k-points) to 5.5 min (56 atoms, 66 k-points, cell with vacuum) on 16 vCPUs (AMD EPYC), summing to 30 min.", "r²SCAN single point with band energies, 3 runs (spin-polarised, cell with vacuum): from 2.7 min (28 atoms, 121 k-points, bands at 38 k-points) to 5.2 min (42 atoms, 88 k-points, bands at 29 k-points) on 16 vCPUs (AMD EPYC), summing to 12 min.", "Together these used 24 vCPU-hours.", "These runs were for 5 cuts of its faces together."]}}